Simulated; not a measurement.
{"formula": "InAl3P4", "space_group": "P-43m", "property": "a dopant's or impurity's charge states, levels and formation energy", "of": {"defect": "Ru on Al's site"}, "series": ["Guests on Al's site in InAl3P4 (P-43m)", "Ru on Al's site in different crystals"], "results": {"r²SCAN": {"method": {"name": "r²SCAN supercell at one k-point, searched from several starting structures in PBEsol, corrected for its size, and set against HSE06's band edges, with the energies of the states that are stable or nearly so from a larger supercell of 96 atoms", "program": "VASP 6.6.1 for the supercells and the alignment of the band edges, and our DFT code for the host's permittivities, gap in HSE06 and competing phases, with our own scripts for the search, the relaxations and the size correction", "known_error": "As it's run here, against 33 measured levels of 4d and 5d metals on a site (21 in Si or Ge), this method was 0.18 eV off on average, or 14% of the gap (35% at worst), and mostly too high, where guessing mid-gap is 26% off. Any that it didn't find in the gap (5) count as at its edge. That passed our mark. The tests of the method as it's run here weren't blind: the calculation, and our rules for which values count, were refined after results on those cases had been seen, though nothing was fitted to them. Formation energies were checked only for 8 interstitial 3d metals in Si, and were 0.43 eV (16%) from measured ones on average, and mostly too low.", "formation_energies": "They are VASP's, all lowered by 0.03 eV, which is our DFT code's difference from it on single points at a charge of 0, each with its own elements. That is because VASP's PAW files here are lighter."}, "values": {"host_band_gap_in_HSE06_eV": 2.4, "stable_charges": [1, 0, -1, -2], "transition_levels": [{"charges": "+1/0", "above_valence_band_eV": 1.07, "below_conduction_band_eV": 1.34}, {"charges": "0/-1", "above_valence_band_eV": 1.82, "below_conduction_band_eV": 0.58}, {"charges": "-1/-2", "above_valence_band_eV": 2.33, "below_conduction_band_eV": 0.07}], "formation_energy_with_fermi_level_at_valence_band_top_eV": {"+2": 1.46, "+1": 1.44, "0": 2.51, "-1": 4.33, "-2": 6.66, "-3": 9.78}, "formation_energy_with_fermi_level_in_mid_gap_eV": 2.51, "growth_for_these_energies": {"favours_the_defect": "most", "chemical_potentials_from_elements_at_0_K_eV": {"Ru": -0.72, "Al": -0.82}, "in_equilibrium_with": ["the phases into which the crystal would decompose, in its place", "solid RuIn₃ from the Materials Project", "solid InP from the Materials Project", "solid RuP₂ from the Materials Project", "solid AlP from the Materials Project"]}, "unpaired_electrons": {"+1": 0, "0": 1, "-1": null, "-2": null}, "capture_of_a_carrier": {"charge_before": 1, "captures": "electron", "zero_phonon_line_eV": 1.34, "relaxation_energy_eV": 0.19, "mean_phonon_energy_meV": 36, "huang_rhys_factor": 5.3, "classical_barrier_to_nonradiative_capture_eV": 1.67, "emission_peak_if_radiative_eV": 1.14, "emission_width_at_300_K_eV": 0.25}}, "bader_charges": {"method": "Bader's partition of r²SCAN's density in our DFT code, on VASP's structures and spins, in units of e. They are usually much smaller than formal charges.", "by_the_cell's_charge": {"+1": {"guest": 0.25, "atom_that_it_replaces": 2.2, "nearest_neighbours": [{"element": "P", "count": 4, "mean_charge": -1.26, "in_the_perfect_crystal": -1.89}]}, "0": {"guest": 0.24, "atom_that_it_replaces": 2.2, "nearest_neighbours": [{"element": "P", "count": 4, "mean_charge": -1.37, "in_the_perfect_crystal": -1.89}]}, "−1": {"guest": 0.2, "atom_that_it_replaces": 2.2, "nearest_neighbours": [{"element": "P", "count": 4, "mean_charge": -1.47, "in_the_perfect_crystal": -1.89}]}, "−2": {"guest": 0.13, "atom_that_it_replaces": 2.2, "nearest_neighbours": [{"element": "P", "count": 4, "mean_charge": -1.57, "in_the_perfect_crystal": -1.89}]}}}, "second_code": {"method": "Our DFT code repeated the stable states in r²SCAN as single points on VASP's structures and spins, with its own PAW files and its own energies of the elements. It then searched each for a lower electronic state, with the spin free and the atoms held. The structures, the band edges, any change in a larger supercell and any hydrogen-like estimate are taken from the first calculation, so those aren't checked.", "levels_above_valence_band": {"(+1/0)": {"VASP_eV": 1.07, "dft_eV": 1.06, "difference_as_percent_of_the_gap": -0.1}, "(0/−1)": {"VASP_eV": 1.82, "dft_eV": 1.81, "difference_as_percent_of_the_gap": -0.4}, "(−1/−2)": {"VASP_eV": 2.33, "dft_eV": 2.31, "difference_as_percent_of_the_gap": -0.5}}, "formation_energy_from_the_elements_in_mid_gap": {"VASP_eV": 2.64, "dft_eV": 2.61, "difference_as_percent": -1.2}, "search_by_charge": {"+1": "It found no state more than 0.05 eV lower.", "0": "It found no state more than 0.05 eV lower.", "−1": "It found no state more than 0.05 eV lower.", "−2": "It found no state more than 0.05 eV lower."}}, "g0w0": {"method": "Our DFT code ran G₀W₀ from r²SCAN, without spin–orbit coupling, on the host's own cell, with a k-mesh of 3×3×3, and on the defect's closed shells, with the supercell's 48 sites and one k-point. A closed shell's quasiparticle gives the level with the atoms held, and our own code corrects that for the cell's size, taking its charge as a point. VASP's energy of the relaxation that follows is added where an electron leaves, and subtracted where one arrives. A level that takes several electrons at once is the mean of its steps. These levels weren't converged in the cell's size or checked against measurements, and a d or f level can depend strongly on the functional from which G₀W₀ starts.", "host's_gap_eV": 2.68, "levels": {"(+1/0)": {"r²SCAN's_level_as_percent_of_HSE06's_gap": 44, "G₀W₀'s_level_above_its_valence_band_eV": 1.15, "as_percent_of_its_gap": 43, "steps": [{"from_charge": 1, "to_charge": 0, "G₀W₀'s_level_with_the_atoms_held_eV": 1.29, "r²SCAN's_relaxation_energy_eV": 0.2, "change_in_a_larger_supercell_eV": 0.06}]}}}}, "HSE06": {"method": {"name": "HSE06 supercell at one k-point, with the atoms relaxed from where r²SCAN left them after a search in PBEsol, and corrected for its size, with r²SCAN's changes of energy in a larger supercell of 96 atoms", "program": "Our DFT code, after the semilocal runs in VASP 6.6.1, with our own scripts for the search, the relaxations and the size correction", "known_error": "As it's run here, against 33 measured levels of 4d and 5d metals on a site (21 in Si or Ge), this method was 0.12 eV off on average, or 10% of the gap (32% at worst), and mostly too high, where guessing mid-gap is 26% off. Any that it didn't find in the gap (6) count as at its edge. That passed our mark. The tests of the method as it's run here weren't blind: the calculation, and our rules for which values count, were refined after results on those cases had been seen, though nothing was fitted to them."}, "values": {"host_band_gap_eV": 2.4, "stable_charges": [1, 0, -1, -2], "transition_levels": [{"charges": "+1/0", "above_valence_band_eV": 0.92, "below_conduction_band_eV": 1.48}, {"charges": "0/-1", "above_valence_band_eV": 1.71, "below_conduction_band_eV": 0.7}, {"charges": "-1/-2", "above_valence_band_eV": 2.25, "below_conduction_band_eV": 0.15}], "capture_of_a_carrier": {"charge_before": 1, "captures": "electron", "zero_phonon_line_eV": 1.48, "relaxation_energy_eV": 0.21, "mean_phonon_energy_meV": 36, "huang_rhys_factor": 5.7, "classical_barrier_to_nonradiative_capture_eV": 1.93, "emission_peak_if_radiative_eV": 1.27, "emission_width_at_300_K_eV": 0.26}}}, "DD-RSH-CAM": {"method": {"name": "DD-RSH-CAM supercell at one k-point, with the atoms relaxed from where r²SCAN left them after a search in PBEsol, and corrected for its size, with r²SCAN's changes of energy in a larger supercell of 96 atoms", "program": "Our DFT code, after the semilocal runs in VASP 6.6.1, with our own scripts for the search, the relaxations and the size correction", "known_error": "As it's run here, against 31 measured levels of 4d and 5d metals on a site (21 in Si or Ge), this method was 0.17 eV off on average, or 13% of the gap (32% at worst), and mostly too high, where guessing mid-gap is 25% off. Any that it didn't find in the gap (6) count as at its edge. That passed our mark. It gave no value for 2 more. The tests of the method as it's run here weren't blind: the calculation, and our rules for which values count, were refined after results on those cases had been seen, though nothing was fitted to them."}, "values": {"host_band_gap_eV": 2.55, "stable_charges": [1, 0, -1, -2], "transition_levels": [{"charges": "+1/0", "above_valence_band_eV": 0.95, "below_conduction_band_eV": 1.59}, {"charges": "0/-1", "above_valence_band_eV": 1.71, "below_conduction_band_eV": 0.84}, {"charges": "-1/-2", "above_valence_band_eV": 2.25, "below_conduction_band_eV": 0.3}], "capture_of_a_carrier": {"charge_before": 1, "captures": "electron", "zero_phonon_line_eV": 1.59, "relaxation_energy_eV": 0.23, "mean_phonon_energy_meV": 36, "huang_rhys_factor": 6.3, "classical_barrier_to_nonradiative_capture_eV": 2.03, "emission_peak_if_radiative_eV": 1.37, "emission_width_at_300_K_eV": 0.28}}}}, "formation_energy_from_the_elements_in_mid_gap": {"about": "The guest comes from its element at 0 K, and any atom that it replaces returns to its own, so no compound limits their chemical potentials. The Fermi level is in the middle of HSE06's gap, and each method has its own lowest charge there. The elements have r²SCAN's structures and magnetic orders in each method, but for weak moments and moves worth under 0.05 eV, and any change that r²SCAN found in a larger supercell is added in each. Unless it's noted otherwise, the r²SCAN and rev-vdW-DF2 values are VASP's, shifted by our DFT code's difference from it on single points in r²SCAN. The HSE06 value comes from the same code and supercells as its levels, with no dispersion forces. The rev-vdW-DF2 value comes from single points in VASP on r²SCAN's structures and spins, at each charge within 0.5 eV of the lowest in r²SCAN. HSE06's and rev-vdW-DF2's formation energies haven't been checked against measurements. HSE06's value rests on elemental Ru, and a hybrid is poorly suited to a metal with partly filled d bands.", "r²SCAN": {"program": "VASP, shifted towards our DFT code", "charge": 0, "energy_eV": 2.61}, "HSE06": {"program": "our DFT code", "charge": 0, "energy_eV": 2.38, "by_charge_with_fermi_level_at_valence_band_top_eV": {"+1": 1.46, "0": 2.38, "−1": 4.09, "−2": 6.34}}, "rev-vdW-DF2": {"program": "VASP, shifted towards our DFT code", "charge": 0, "energy_eV": 2.72}, "agreement": {"on_the_sign": "they agree", "spread_eV": 0.34, "spread_as_percent_of_the_mean_size": 13}}, "explaining_quantities": {"about": "These are for the first supercell, and the charges that came out stable, except those whose energy is only an estimate. Each functional relaxes from the last one's structure, and stops once it's predicted to gain under 8 meV more (16 in r²SCAN, after its first step), so distances may be a few hundredths of an Å off its own minimum, or still the last one's. One k-point can split bonds that should be equal, by as much as 6% for a soft centre in a narrow gap, and so a splitting of that size doesn't show a real distortion. A guest's move off its site may be false too. Orbitals are Kohn–Sham ones at the supercell's one k-point, which misses the band edges, and count from that functional's own valence-band top with no correction for the cell's charge, so they aren't transition levels. The nearest atoms needn't all be bonded.", "host_band_edges_on_r²SCAN's_structure_with_the_mean_potentials_aligned": {"r²SCAN": {"valence_band_top_eV": 0.0, "conduction_band_bottom_eV": 2.06}, "HSE06": {"valence_band_top_eV": -0.28, "conduction_band_bottom_eV": 2.12}}, "host_static_permittivity_in_r²SCAN_principal_values": [10.2, 10.2, 10.2], "r²SCAN": {"moments_and_shares": "within VASP's atomic spheres", "nearest_atoms_of_the_replaced_atom_Å": {"P": [2.38, 2.38, 2.38, 2.38]}, "by_charge": {"+1": {"nearest_atoms_Å": {"P": [2.29, 2.29, 2.3, 2.3]}, "guest_off_its_site_Å": 0.01, "largest_move_of_a_host_atom_Å": 0.1, "the_cell's_moment_μB": 0, "highest_filled_orbital": {"eV": -0.02, "percent_on_the_guest": 50}, "lowest_empty_orbital": {"eV": 0.97, "percent_on_the_guest": 61}}, "0": {"nearest_atoms_Å": {"P": [2.31, 2.31, 2.32, 2.32]}, "guest_off_its_site_Å": 0.03, "largest_move_of_a_host_atom_Å": 0.12, "the_cell's_moment_μB": 1, "moment_on_the_guest_μB": 0.57, "highest_filled_orbital": {"eV": 0.79, "percent_on_the_guest": 60}, "lowest_empty_orbital": {"eV": 1.47, "percent_on_the_guest": 70}}, "-1": {"is_settled": false, "nearest_atoms_Å": {"P": [2.33, 2.33, 2.33, 2.33]}, "guest_off_its_site_Å": 0.0, "largest_move_of_a_host_atom_Å": 0.11, "the_cell's_moment_μB": 2, "moment_on_the_guest_μB": 1.11, "highest_filled_orbital": {"eV": 1.31, "percent_on_the_guest": 60}, "lowest_empty_orbital": {"eV": 1.79, "percent_on_the_guest": 60}}, "-2": {"is_settled": false, "nearest_atoms_Å": {"P": [2.35, 2.35, 2.35, 2.35]}, "guest_off_its_site_Å": 0.01, "largest_move_of_a_host_atom_Å": 0.06, "the_cell's_moment_μB": 3, "moment_on_the_guest_μB": 1.62, "highest_filled_orbital": {"eV": 1.61, "percent_on_the_guest": 61}, "lowest_empty_orbital": {"eV": 2.25, "percent_on_the_guest": 68}}}}, "HSE06": {"moments_and_shares": "Hirshfeld's and Voronoi's, in our DFT code", "nearest_atoms_of_the_replaced_atom_Å": {"P": [2.38, 2.38, 2.38, 2.38]}, "by_charge": {"+1": {"nearest_atoms_Å": {"P": [2.28, 2.28, 2.28, 2.29]}, "guest_off_its_site_Å": 0.01, "largest_move_of_a_host_atom_Å": 0.11, "the_cell's_moment_μB": 0, "highest_filled_orbital": {"eV": -0.2, "percent_on_the_guest": 23}, "lowest_empty_orbital": {"eV": 1.42, "percent_on_the_guest": 35}}, "0": {"nearest_atoms_Å": {"P": [2.31, 2.31, 2.32, 2.32]}, "guest_off_its_site_Å": 0.04, "largest_move_of_a_host_atom_Å": 0.13, "the_cell's_moment_μB": 1, "moment_on_the_guest_μB": 0.62, "highest_filled_orbital": {"eV": 0.6, "percent_on_the_guest": 31}, "lowest_empty_orbital": {"eV": 1.95, "percent_on_the_guest": 35}}, "-1": {"nearest_atoms_Å": {"P": [2.34, 2.34, 2.34, 2.34]}, "guest_off_its_site_Å": 0.0, "largest_move_of_a_host_atom_Å": 0.11, "the_cell's_moment_μB": 2, "moment_on_the_guest_μB": 1.21, "highest_filled_orbital": {"eV": 1.15, "percent_on_the_guest": 33}, "lowest_empty_orbital": {"eV": 2.27, "percent_on_the_guest": 35}}, "-2": {"nearest_atoms_Å": {"P": [2.36, 2.36, 2.36, 2.36]}, "guest_off_its_site_Å": 0.01, "largest_move_of_a_host_atom_Å": 0.07, "the_cell's_moment_μB": 3, "moment_on_the_guest_μB": 1.79, "highest_filled_orbital": {"eV": 1.49, "percent_on_the_guest": 35}, "lowest_empty_orbital": {"eV": 2.8, "percent_on_the_guest": 20}}}}, "DD-RSH-CAM": {"moments_and_shares": "Hirshfeld's and Voronoi's, in our DFT code", "nearest_atoms_of_the_replaced_atom_Å": {"P": [2.38, 2.38, 2.38, 2.38]}, "by_charge": {"+1": {"nearest_atoms_Å": {"P": [2.27, 2.27, 2.28, 2.28]}, "guest_off_its_site_Å": 0.01, "largest_move_of_a_host_atom_Å": 0.11, "the_cell's_moment_μB": 0, "highest_filled_orbital": {"eV": -0.29, "percent_on_the_guest": 16}, "lowest_empty_orbital": {"eV": 1.65, "percent_on_the_guest": 35}}, "0": {"nearest_atoms_Å": {"P": [2.31, 2.31, 2.32, 2.32]}, "guest_off_its_site_Å": 0.04, "largest_move_of_a_host_atom_Å": 0.13, "the_cell's_moment_μB": 1, "moment_on_the_guest_μB": 0.72, "highest_filled_orbital": {"eV": 0.46, "percent_on_the_guest": 27}, "lowest_empty_orbital": {"eV": 2.14, "percent_on_the_guest": 34}}, "-1": {"nearest_atoms_Å": {"P": [2.35, 2.35, 2.35, 2.35]}, "guest_off_its_site_Å": 0.0, "largest_move_of_a_host_atom_Å": 0.11, "the_cell's_moment_μB": 2, "moment_on_the_guest_μB": 1.37, "highest_filled_orbital": {"eV": 1.0, "percent_on_the_guest": 29}, "lowest_empty_orbital": {"eV": 2.44, "percent_on_the_guest": 34}}, "-2": {"nearest_atoms_Å": {"P": [2.38, 2.38, 2.38, 2.38]}, "guest_off_its_site_Å": 0.01, "largest_move_of_a_host_atom_Å": 0.07, "the_cell's_moment_μB": 3, "moment_on_the_guest_μB": 1.99, "highest_filled_orbital": {"eV": 1.34, "percent_on_the_guest": 31}, "lowest_empty_orbital": {"eV": 3.03, "percent_on_the_guest": 9}}}}}, "structure": {"host": {"relaxed_in": "r²SCAN", "relaxed_by": "our DFT code", "cell": {"a": 5.579}, "sites": [["In", "1a", 0, 0, 0], ["Al", "3c", 0, 0.5, 0.5], ["P", "4e", 0.261, 0.261, 0.261]], "starting_structure": "an ordered model of a disordered alloy, made by putting other elements into a structure from the Materials Project or the Crystallography Open Database and relaxing it with the learned potential PET-OMat"}, "defect_in_r²SCAN": {"supercell_vectors_Å": [[-5.579, -5.579, 5.579], [-5.579, 5.579, 5.579], [-5.579, 0.0, -11.159]], "the_16_nearest_atoms_from_the_guest_by_charge_Å": {"+1": [["P", 1.41, 1.28, 1.27], ["P", -1.4, 1.28, -1.29], ["P", 1.4, -1.28, -1.29], ["P", -1.41, -1.29, 1.29], ["In", 0.03, -2.79, 2.78], ["Al", -2.79, -2.79, -0.04], ["In", -0.01, 2.79, 2.79], ["Al", 2.79, -2.78, 0.03], ["Al", -2.78, 0.04, 2.79], ["Al", -2.79, 2.8, 0.03], ["Al", 2.8, -0.04, 2.79], ["Al", -2.79, -0.04, -2.8], ["In", -0.02, -2.79, -2.8], ["In", 0.02, 2.79, -2.8], ["Al", 2.8, 2.8, -0.04], ["Al", 2.79, 0.04, -2.8]], "0": [["P", 1.46, 1.29, 1.24], ["P", -1.45, 1.3, -1.24], ["P", 1.49, -1.22, -1.29], ["P", -1.49, -1.23, 1.29], ["In", 0.0, -2.7, -2.73], ["In", 0.01, -2.71, 2.73], ["In", 0.03, 2.78, 2.74], ["In", -0.02, 2.78, -2.74], ["Al", -2.82, -2.74, 0.0], ["Al", 2.83, -2.74, 0.0], ["Al", -2.81, 0.02, -2.77], ["Al", 2.82, 0.02, 2.77], ["Al", -2.8, 2.82, 0.03], ["Al", -2.83, 0.05, 2.8], ["Al", 2.81, 2.82, -0.03], ["Al", 2.83, 0.05, -2.8]], "-1, not settled": [["P", -1.46, 1.23, -1.33], ["P", -1.47, -1.23, 1.33], ["P", 1.47, -1.23, -1.33], ["P", 1.47, 1.23, 1.33], ["In", 0.03, 2.73, 2.76], ["In", -0.02, 2.72, -2.76], ["In", -0.03, -2.73, 2.76], ["In", 0.04, -2.73, -2.76], ["Al", -2.76, 2.74, -0.01], ["Al", -2.77, -2.73, 0.01], ["Al", 2.78, -2.73, -0.01], ["Al", 2.77, 2.74, 0.01], ["Al", -2.81, 0.0, -2.82], ["Al", 2.81, 0.0, 2.82], ["Al", -2.83, -0.01, 2.82], ["Al", 2.83, -0.01, -2.82]], "-2, not settled": [["P", -1.44, 1.31, -1.31], ["P", -1.45, -1.3, 1.31], ["P", 1.45, -1.31, -1.31], ["P", 1.45, 1.31, 1.31], ["In", 0.03, 2.76, 2.75], ["In", -0.03, 2.76, -2.76], ["In", -0.05, -2.77, 2.76], ["In", 0.05, -2.77, -2.77], ["Al", -2.77, 0.04, -2.77], ["Al", 2.77, 0.04, 2.77], ["Al", -2.77, 2.78, -0.03], ["Al", 2.77, 2.78, 0.03], ["Al", 2.78, -0.03, -2.77], ["Al", -2.78, -0.04, 2.77], ["Al", -2.78, -2.77, 0.04], ["Al", 2.78, -2.77, -0.04]]}}}, "notes": {"on all the methods": ["Charges from +3 to −3 were calculated, in a supercell of 48 atoms whose images lie 9.7 Å apart. There, at one mean-value k-point, away from Γ, VASP relaxed 56 defect structures with PBEsol, and then, with r²SCAN, the best at each charge that the defect held. A relaxation stops, often at its first step in the second functional, once it is predicted to gain under 4 meV more in the first or 8 meV in the second (16 after its first step), and that gain is counted. One that runs out of steps may have up to 50 meV left. The size correction (after Kumagai and Oba) uses a static permittivity of 10.2. Of the structures in PBEsol, 28 began from random distortions, at charges of +2, +1, 0, −1 and −2. Where PBEsol left other forms near the best there, the lowest few were relaxed in r²SCAN too. That stage found no clearly lower state that is counted.", "Only the nearest neighbours are listed, so longer bonds may be left out.", "Every value leaves out spin–orbit coupling, which in r²SCAN narrows the host's gap by 0.04 eV (2%).", "The host was relaxed with its symmetry kept. On a coarser k-mesh that both codes took, VASP's gap with the supercell's PAW files differs from our DFT code's in HSE06 by +0.001 eV (+0.1%), and in DD-RSH-CAM by +0.004 eV (+0.1%).", "DD-RSH-CAM's share of exact exchange comes from the electronic permittivity in r²SCAN, and wasn't made self-consistent. Fitted to the screening in the random-phase approximation on r²SCAN's bands, its inverse range is 1.23 Å⁻¹.", "The search can still miss a lower structure. In 91 settled defects of a random sample, twelve further random starting structures at each charge that they held lowered the least energy at some Fermi level by over 0.1 eV in 11, in r²SCAN's first supercell. The median of those falls was 0.4 eV (17% of the gap), and the largest 1.9 eV. Counting unstable charges too, 27 of 424 states fell by over 0.1 eV. This record's values include no such further random structures.", "To scale any error here, 0.1 eV is 4.2% of this crystal's gap in HSE06. The tests and other runs of ours that the methods' notes cite mostly used earlier builds of the programs."], "on r²SCAN": ["Aligned by the mean electrostatic potential, HSE06's valence-band top lies 0.28 eV below r²SCAN's, and its conduction-band bottom 0.06 eV above r²SCAN's, whose gap is 2.06 eV with the supercell's settings. Unless it is said below, a deep level stays put while those edges move, so its depth changes by that edge's shift.", "With r²SCAN, VASP also relaxed the states that are stable or nearly so in a larger supercell, of 96 atoms whose images lie 13.7 Å apart, and corrected them likewise. That changed their energies by −0.19 eV at +2, −0.09 eV at +1, −0.03 eV at 0, −0.02 eV at −1 and −0.06 eV at −2. The results include those changes, while the structures and the relaxation that follows a capture are the first cell's. Any other charge takes the change of the nearest one that was repeated. Counting from the valence-band top, the first cell alone gave (+1/0) at 1.01 eV; (0/−1) at 1.80 eV; (−1/−2) at 2.37 eV.", "At a charge of −1, with two unpaired electrons and 83% of the atoms' spin on one Ru, it has 4 P at 2.33 Å, where Al had 4 P at 2.38 Å. At a charge of −2, with three unpaired electrons and 83% of the atoms' spin on one Ru, it has 4 P at 2.35 Å, where Al had 4 P at 2.38 Å. At a charge of 0, with one unpaired electron and 83% of the atoms' spin on one Ru, it has 4 P at 2.32 Å, where Al had 4 P at 2.38 Å. At a charge of +1, it has 4 P at 2.30 Å, where Al had 4 P at 2.38 Å.", "These energies put the crystal 12 meV per atom above its competing phases of other formulas, which is within the functional's error, so it is taken as level with them, which narrows the chemical potentials' range or fixes them.", "At a charge of +1 the defect can capture an electron from the conduction-band bottom, which frees 1.34 eV. The atoms then move, by 2.2 amu^½ Å in mass-weighted distance, and give 0.19 eV to phonons, so the emission peaks at 1.14 eV. Of that relaxation, 0.05 eV is the correction for the cell's size, mostly for the ions' polarisation beyond it. The motion and its forces are only those within the cell. By the forces that set off that motion, the phonons' mean energy is 36 meV, and so the Huang–Rhys factor is 5.3. That makes the band 0.20 eV wide at half its height in the cold, and 0.25 eV at 300 K. The two states' parabolas cross 1.7 eV up, which is the classical barrier to capture without light. Any error in HSE06's gap passes into these energies. Stiff modes rule the phonons' mean energy, so the Huang–Rhys factor is a lower bound. This isn't the light of a transition within Ru's own d or f shells, which wasn't calculated. In our tests of an earlier version of this method in GaN, emission peaks were 0.15 to 0.9 eV too low, or 4 to 26% of its gap.", "Where Ru has a partly filled d or f shell, its levels are less sure, since r²SCAN misplaces such a shell. The spin isn't settled, since in the first supercell, with no unpaired electrons the charge of −1 lies only about 0.04 eV higher than with two; and with one unpaired electron the charge of −2 lies only about 0.13 eV higher than with three. That near the conduction-band bottom, and at so high a charge, (−1/−2) may not lie in the gap at all, given the error of the correction for the cell's size.", "HSE06 often makes so wide a gap too narrow, by a few tenths of an eV or, in the widest, by over 2 eV, so levels may lie further from one edge or both than is given, and one just inside the true gap may be missed. The edges' error also passes into the formation energies of charged states, and of those with a shallow or localised carrier.", "The chemical potentials rest on energies at 0 K in r²SCAN, by our DFT code, of the elements, the host and any competing phases, each relaxed within its symmetry and searched for lower magnetic states in small cells. Those phases were picked from lists of known and predicted crystals by earlier calculations and learned potentials' estimates, so one may have been missed. Unmeasured cells that seem to be only the host with a little of the guest weren't counted."], "on HSE06": ["Our DFT code then relaxed the perfect cell and nine of the defect's structures in HSE06, on the same lattice. The perfect cell's atoms moved by up to 0.01 Å, which gained 0.00 eV, and the defect's structures were given the same moves beforehand. The valence-band top and the gap of 2.40 eV are HSE06's by our DFT code for the crystal's own cell, whose atoms were relaxed likewise, but on a k-mesh and with its symmetry kept. That hardly changed the gap.", "At each structure's end our DFT code searched for a lower electronic state, with the net spin free. The atoms were held in that search, so it can miss a state that is lower only once they have moved. For the states that count it found none more than 0.03 eV lower.", "With r²SCAN, VASP also relaxed the states that are stable or nearly so in a larger supercell, of 96 atoms whose images lie 13.7 Å apart, and corrected them likewise. That changed their energies by −0.19 eV at +2, −0.09 eV at +1, −0.03 eV at 0, −0.02 eV at −1 and −0.06 eV at −2. HSE06 wasn't run in that cell, and its energies at those charges are given the same changes. Any other charge takes the change of the nearest one that was repeated.", "As the Fermi level rises through the gap, the defect's charge goes from +1 to 0, then −1, then −2. (+1/0) lies 0.92 eV above the valence-band top and 1.48 eV below the conduction-band bottom. (0/−1) lies 1.71 eV above the valence-band top and 0.70 eV below the conduction-band bottom. (−1/−2) lies 2.25 eV above the valence-band top and 0.15 eV below the conduction-band bottom.", "Counting from the valence-band top, the study from r²SCAN's energies, in the same gap, has (+1/0) at 1.07 eV; (0/−1) at 1.82 eV; (−1/−2) at 2.33 eV.", "At a charge of −1, with two unpaired electrons and 61% of the atoms' spin on one Ru, it has 4 P at 2.34 Å, where Al had 4 P at 2.38 Å. At a charge of 0, with one unpaired electron and 61% of the atoms' spin on one Ru, it has 4 P at 2.31 Å, where Al had 4 P at 2.38 Å. At a charge of −2, with three unpaired electrons and 60% of the atoms' spin on one Ru, it has 4 P at 2.36 Å, where Al had 4 P at 2.38 Å. At a charge of +1, it has 4 P at 2.28 Å, where Al had 4 P at 2.38 Å.", "The defect's own relaxation in HSE06 gained 0.02 eV at +3, 0.01 eV at +2, 0.01 eV at +1, 0.00 eV at 0, 0.01 eV at −1, 0.01 eV at −2 and 0.01 eV at −3.", "At a charge of +1 the defect can capture an electron from the conduction-band bottom, which frees 1.48 eV. The atoms then move, by 2.3 amu^½ Å in mass-weighted distance, and give 0.21 eV to phonons, so the emission peaks at 1.27 eV. Of that relaxation, 0.05 eV is the correction for the cell's size, mostly for the ions' polarisation beyond it. The motion and its forces are only those within the cell. By the forces that set off that motion, the phonons' mean energy is 36 meV, and so the Huang–Rhys factor is 5.7. That makes the band 0.21 eV wide at half its height in the cold, and 0.26 eV at 300 K. The two states' parabolas cross 1.9 eV up, which is the classical barrier to capture without light. Any error in HSE06's gap passes into these energies. Stiff modes rule the phonons' mean energy, so the Huang–Rhys factor is a lower bound. This isn't the light of a transition within Ru's own d or f shells, which wasn't calculated. This hybrid's light, as it's calculated here, wasn't checked against measurement.", "Where Ru has a partly filled d or f shell, its levels are less sure, since its starting structures and spins come from semilocal functionals, and a hybrid too can misplace such a shell. That near the conduction-band bottom, and at so high a charge, (−1/−2) may not lie in the gap at all, given the error of the correction for the cell's size.", "HSE06 often makes so wide a gap too narrow, by a few tenths of an eV or, in the widest, by over 2 eV, so levels may lie further from one edge or both than is given, and one just inside the true gap may be missed."], "on DD-RSH-CAM": ["Our DFT code then relaxed the perfect cell and nine of the defect's structures in DD-RSH-CAM, on the same lattice. The perfect cell's atoms hardly moved. The valence-band top and the gap of 2.55 eV are DD-RSH-CAM's by our DFT code for the crystal's own cell, whose atoms were relaxed likewise, but on a k-mesh and with its symmetry kept. That hardly changed the gap. DD-RSH-CAM's share of exact exchange falls from 100% at short range to 13% at long range, which is the inverse of the crystal's electronic permittivity, and is half way between at 0.4 Å.", "At each structure's end our DFT code searched for a lower electronic state, with the net spin free. The atoms were held in that search, so it can miss a state that is lower only once they have moved. For the states that count it found none more than 0.03 eV lower.", "With r²SCAN, VASP also relaxed the states that are stable or nearly so in a larger supercell, of 96 atoms whose images lie 13.7 Å apart, and corrected them likewise. That changed their energies by −0.19 eV at +2, −0.09 eV at +1, −0.03 eV at 0, −0.02 eV at −1 and −0.06 eV at −2. DD-RSH-CAM wasn't run in that cell, and its energies at those charges are given the same changes. Any other charge takes the change of the nearest one that was repeated.", "As the Fermi level rises through the gap, the defect's charge goes from +1 to 0, then −1, then −2. (+1/0) lies 0.95 eV above the valence-band top and 1.59 eV below the conduction-band bottom. (0/−1) lies 1.71 eV above the valence-band top and 0.84 eV below the conduction-band bottom. (−1/−2) lies 2.25 eV above the valence-band top and 0.30 eV below the conduction-band bottom.", "Counting from the valence-band top, the study from r²SCAN's energies, in HSE06's gap of 2.4 eV, has (+1/0) at 1.07 eV; (0/−1) at 1.82 eV; (−1/−2) at 2.33 eV. That puts (+1/0) 1.34 eV, (0/−1) 0.58 eV and (−1/−2) 0.07 eV below HSE06's conduction-band bottom.", "At a charge of −1, with two unpaired electrons and 68% of the atoms' spin on one Ru, it has 4 P at 2.35 Å, where Al had 4 P at 2.38 Å. At a charge of 0, with one unpaired electron and 71% of the atoms' spin on one Ru, it has 4 P at 2.32 Å, where Al had 4 P at 2.38 Å. At a charge of −2, with three unpaired electrons and 66% of the atoms' spin on one Ru, it has 4 P at 2.38 Å, where Al had 4 P at 2.38 Å. At a charge of +1, it has 4 P at 2.28 Å, where Al had 4 P at 2.38 Å.", "The defect's own relaxation in DD-RSH-CAM gained 0.03 eV at +3, 0.02 eV at +2, 0.01 eV at +1, 0.00 eV at 0, 0.01 eV at −1, 0.03 eV at −2 and 0.01 eV at −3.", "At a charge of +1 the defect can capture an electron from the conduction-band bottom, which frees 1.59 eV. The atoms then move, by 2.4 amu^½ Å in mass-weighted distance, and give 0.23 eV to phonons, so the emission peaks at 1.37 eV. Of that relaxation, 0.05 eV is the correction for the cell's size, mostly for the ions' polarisation beyond it. The motion and its forces are only those within the cell. By the forces that set off that motion, the phonons' mean energy is 36 meV, and so the Huang–Rhys factor is 6.3. That makes the band 0.22 eV wide at half its height in the cold, and 0.28 eV at 300 K. The two states' parabolas cross 2.0 eV up, which is the classical barrier to capture without light. Any error in DD-RSH-CAM's gap passes into these energies. Stiff modes rule the phonons' mean energy, so the Huang–Rhys factor is a lower bound. This isn't the light of a transition within Ru's own d or f shells, which wasn't calculated. This hybrid's light, as it's calculated here, wasn't checked against measurement.", "Where Ru has a partly filled d or f shell, its levels are less sure, since its starting structures and spins come from semilocal functionals, and a hybrid too can misplace such a shell. That near the conduction-band bottom, and at so high a charge, (−1/−2) may not lie in the gap at all, given the error of the correction for the cell's size."]}, "run_times": ["HSE06 single point, with a search for lower states, in our DFT code, 2 runs (48 atoms): 131 to 464 s each on 8 vCPUs (Intel Xeon).", "HSE06 relaxation, with a search for lower states, in our DFT code, 10 runs (48 atoms): 135 to 801 s each on 8 vCPUs (AMD EPYC, Intel Xeon).", "HSE06 band edges of the host in our DFT code, 2 runs (8 atoms): 6 to 10 s each on 16 vCPUs (AMD EPYC, Intel Xeon).", "HSE06 relaxation of the host's own cell in our DFT code (8 atoms): 13 s on 8 vCPUs (AMD EPYC).", "DD-RSH-CAM single point, with a search for lower states, in our DFT code, 2 runs (48 atoms): 297 to 424 s each on 8 vCPUs (Intel Xeon).", "DD-RSH-CAM relaxation, with a search for lower states, in our DFT code, 10 runs (48 atoms): 64 to 1,593 s each on 8 vCPUs (AMD EPYC, Intel Xeon).", "DD-RSH-CAM band edges of the host in our DFT code, 2 runs (8 atoms): 11 to 21 s each on 16 vCPUs (Intel Xeon).", "DD-RSH-CAM relaxation of the host's own cell in our DFT code (8 atoms): 36 s on 8 vCPUs (Intel Xeon).", "HSE06 single point of a reference in our DFT code, 2 runs (1 to 2 atoms): 7 to 35 s each on 8 vCPUs (AMD EPYC).", "r²SCAN single point, with a search for lower states, in our DFT code, 5 runs (48 atoms): 23 to 253 s each on 8 vCPUs (AMD EPYC, Intel Xeon).", "r²SCAN single point of a reference in our DFT code, 2 runs (1 to 2 atoms): 3 to 6 s each on 8 vCPUs (AMD EPYC).", "G₀W₀ of the host in our DFT code (8 atoms): 9 s on 16 vCPUs (Intel Xeon).", "G₀W₀ of a doped supercell in our DFT code (48 atoms): 36 s on 16 vCPUs (Intel Xeon)."]}